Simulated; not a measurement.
{"formula": "Mg3Ir2Cu", "space_group": "Cmmm", "property": "relaxed structure and formation energy", "method": {"name": "r²SCAN", "program": "our DFT code", "known_error": "On alloys and other crystals with few anions or none in our tests, it missed measured formation enthalpies by 0.05 eV per atom and volumes by 1.5% on average. Its competing phases and elements may have used any of our builds. Put on one zero, their energies agreed within 0.13 meV per atom in nine of ten, but about one magnetic run in fifty ended in another state."}, "notes": ["A learned potential took the relaxation's first steps, and DFT finished it. No distortion of lower symmetry was looked for, except any that an order of spins or orbitals brings, so the crystal may be unstable against one.", "The values with spin–orbit coupling rest on a further run, with no atom moved. All the others leave it out. In our tests on six compounds, our DFT code and VASP differed by 0.01 eV per atom on average in the coupling's effect on the formation energy.", "The hull is built from a list of measured and predicted phases of these elements, in the same method. Most of those were relaxed by a learned potential and then loosely by DFT, which in a few left the potential's cell as it was.", "In our tests the cohesive energies of 22 transition metals missed by 0.4 eV per atom on average, and a compound carries its elements' errors in proportion.", "The states at the Fermi level are averaged over about 0.1 eV.", "A label such as Mg1 counts that element's sites, in the structure's order.", "The formation energy is relative to hcp Mg, fcc Ir and fcc Cu.", "Our list of phases has no other structure of this formula, so none was compared."], "values": {"formation_energy_eV_per_atom": -0.289, "energy_above_hull_meV_per_atom": 39, "cohesive_energy_eV_per_atom": 4.17, "band_gap_eV": 0.0, "states_at_fermi_level_per_eV_per_atom": 0.22, "unenhanced_sommerfeld_coefficient_mJ_per_K2_per_mol_of_atoms": 0.52, "density_g_per_cm3": 9.76, "volume_Å3_per_atom": 14.77, "magnetic_order": "none", "formation_energy_with_spin_orbit_eV_per_atom": -0.269, "band_gap_with_spin_orbit_eV": 0.0, "states_at_fermi_level_with_spin_orbit_per_eV_per_atom": 0.24, "dimensions_of_bonding": 3, "is_polar": false, "nearest_neighbours_Å": {"Mg–Ir": 2.62, "Mg–Cu": 2.68}, "neighbours": {"Mg1": "4 Ir at 2.62 Å, 4 Cu at 2.68 Å and 4 Mg at 3.09 Å", "Mg2": "6 Ir (4 at 2.68 and 2 at 2.69 Å), 2 Cu at 2.73 Å and 4 Mg (2 at 2.95 and 2 at 3.09 Å)", "Ir": "8 Mg (2 at 2.62, 4 at 2.68 and 2 at 2.69 Å) and 2 Cu at 2.99 Å", "Cu": "8 Mg (4 at 2.68 and 4 at 2.73 Å), 4 Ir at 2.99 Å and 2 Cu at 3.19 Å"}, "shortest_distances_of_other_pairs_Å": {"Ir–Ir": 3.16}, "lowest_mixture_of_other_formulas": [{"formula": "MgIr", "space_group": "Cmce", "share_of_atoms": 0.444, "formation_energy_eV_per_atom": -0.401, "structure_is_from": "the Materials Project"}, {"formula": "Mg2IrCu3", "space_group": "R-3m", "share_of_atoms": 0.333, "formation_energy_eV_per_atom": -0.215, "structure_is_from": "Alexandria"}, {"formula": "Mg3Ir", "space_group": "P6_3cm", "share_of_atoms": 0.222, "formation_energy_eV_per_atom": -0.35, "structure_is_from": "the Materials Project"}], "energy_above_that_mixture_meV_per_atom": 39}, "structure": {"cell": {"a": 4.297, "b": 12.942, "c": 3.188}, "sites": [["Mg", "2a", 0, 0, 0], ["Mg", "4i", 0, 0.3283, 0], ["Ir", "4j", 0, 0.1605, 0.5], ["Cu", "2c", 0.5, 0, 0.5]], "relaxed_in": "r²SCAN", "before_relaxation": {"source": "a calculated one from the Alexandria database", "space_group": "Cmmm", "cell": {"a": 4.343, "b": 13.083, "c": 3.216}, "sites": [["Mg", "2a", 0, 0, 0], ["Mg", "4i", 0, 0.3282, 0], ["Ir", "4j", 0, 0.1604, 0.5], ["Cu", "2c", 0.5, 0, 0.5]]}}, "notes_on_the_results": {"notes": ["No lower state came from starting with parallel spins."]}, "run_times": {"relaxation_and_ground_state": ["The learned potential PET-MAD, first guess at the structure, which DFT may not use (6 atoms): 12 s on 4 vCPUs (Intel Xeon).", "Our DFT code, r²SCAN single point, 5 runs (6 atoms): from 8 s (336 k-points, light settings) to 16 s (972 k-points) on 4 vCPUs (AMD EPYC), summing to 56 s.", "Our DFT code, r²SCAN relaxation (6 atoms, 384 k-points, 4 steps): 12 s on 4 vCPUs (AMD EPYC).", "Our DFT code, r²SCAN relaxation (6 atoms, 972 k-points, 4 steps): 7 s on 16 vCPUs (AMD EPYC).", "Our DFT code, r²SCAN single point with band energies (6 atoms, 480 k-points, bands at 375 k-points): 7 s on 16 vCPUs (AMD EPYC).", "Our DFT code, r²SCAN single point with density of states (6 atoms, 256 k-points, 2,048-point k-mesh for the density of states): 19 s on 4 vCPUs (AMD EPYC).", "Our DFT code, r²SCAN+SOC single point with density of states (6 atoms, 256 k-points, 2,048-point k-mesh for the density of states): 18 s on 16 vCPUs (AMD EPYC).", "Together these used 15 vCPU-minutes."]}}